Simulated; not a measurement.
{"formula": "YBiCr2O8", "space_group": "F222", "property": "electronic permittivity and Born charges", "method": {"name": "HSE06 perturbation theory, with the ions held, on the structure from r²SCAN+U (U = 1 eV on Cr), in its magnetic order", "program": "dft", "known_error": "In our tests of HSE06 on 15 magnetic insulators, beside four in which it gave no value or didn't finish, the electronic permittivity was typically 6% from the measured one, and no crystal's mean error was much over 10%, except in two compounds of Eu, whose values were 20 and 51% too high."}, "notes": ["The indices and the reflectance, at normal incidence, hold well below the gap and above the vibrations, and the polarisability is by Clausius and Mossotti's relation. A single permittivity is a mean over directions, and the single index and the reflectance follow from the mean electronic permittivity. The principal indices are listed lowest first, and the birefringence is their spread.", "Tensors have x along a and y in the plane of a and b, and a Born tensor is that of the atom at its site's listed position, with a row for each direction of the field. An element's sites are numbered in the structure's order.", "The structure's stability wasn't tested in HSE06.", "The values leave out spin–orbit coupling.", "The remaining notes are on the crystal's structure and ground state.", "r²SCAN+U can choose the wrong magnetic order, or give one to a crystal that really has none.", "With a U, an order of the d orbitals can distort a crystal far more than it really does."], "caution": "Some of these results are doubtful; see the notes after them.", "values": {"electronic_permittivity": 4.95, "refractive_index": 2.23, "principal_refractive_indices": [2.072, 2.115, 2.468], "birefringence": 0.396, "reflectance_below_the_gap": 0.144, "electronic_polarisability_Å3_per_formula_unit": 22.2, "electronic_permittivity_tensor": [[6.09, 0, 0], [0, 4.29, 0], [0, 0, 4.47]], "born_charges_e": [{"site": "Y", "mean": 4.49, "tensor": [[5.03, 0, 0], [0, 4.35, 0], [0, 0, 4.1]]}, {"site": "Bi", "mean": 5.94, "tensor": [[7.05, 0, 0], [0, 5.02, 0], [0, 0, 5.75]]}, {"site": "Cr1", "mean": 4.43, "tensor": [[5.81, 0, 0], [0, 3.19, 0], [0, 0, 4.29]]}, {"site": "Cr2", "mean": 4.13, "tensor": [[6.46, 0, 0], [0, 3.36, 0], [0, 0, 2.57]]}, {"site": "O1", "mean": -2.36, "tensor": [[-3.42, -0.98, 0.96], [-0.58, -1.93, 1.09], [0.48, 1.02, -1.72]]}, {"site": "O2", "mean": -2.39, "tensor": [[-2.67, -1.04, 1.02], [-1.08, -2.05, 1.41], [1.29, 1.63, -2.45]]}]}, "structure": {"cell": {"a": 6.331, "b": 10.078, "c": 10.277}, "sites": [["Y", "4a", 0, 0, 0], ["Bi", "4c", 0.25, 0.25, 0.25], ["Cr", "4b", 0, 0, 0.5], ["Cr", "4d", 0.25, 0.25, 0.75], ["O", "16k", 0.081, 0.1597, 0.8431], ["O", "16k", 0.1753, 0.093, 0.4147]], "relaxed_in": "r²SCAN+U (U = 1 eV on Cr)", "starting_structure": "a calculated one, made by putting other elements into a structure from the Materials Project or the Crystallography Open Database and relaxing it with the learned potential PET-OMat"}, "ground_state": {"method": "r²SCAN+U", "program": "dft", "energy_above_hull_meV_per_atom": 48, "magnetic_order": "ferromagnetic"}, "notes_on_the_results": {"notes": ["Where the gap without exact exchange is narrow or closed, as it is here, HSE06's electronic permittivity can be far off. In our test on PbS, as HSE06 relaxed it, it was 24% too low.", "The remaining notes are on the crystal's structure and ground state.", "The crystal's relaxation began in space group I-4m2 with 12 atoms in the primitive cell, and didn't keep that symmetry.", "In our tests on oxides of tetravalent or pentavalent Cr, so narrow a gap in r²SCAN with a U was typically a quarter of HSE06's. So it may be several times too narrow, though the only one that we could set against measurement was too wide."]}, "run_times": {"this_property": ["HSE06 single point (12 atoms, 45 k-points, spin-polarised): 2.6 min on 16 vCPUs (AMD EPYC).", "HSE06 DFPT permittivity and Born charges with their ground state (12 atoms, 45 k-points, further k-points of its own for the field's response, spin-polarised): 3.0 min on 32 vCPUs (AMD EPYC).", "Together these used 2.3 vCPU-hours."]}}